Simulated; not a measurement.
{"formula": "Rb6BaCl8", "space_group": "Fm-3m", "property": "electric field gradients and quadrupole couplings", "method": {"name": "r²SCAN+rVV10", "program": "dft", "known_error": "In our tests on 74 crystals, 83 quadrupole couplings of various elements lay typically 10% from the measured ones, and within 25% four times in five, though small ones can be far off."}, "notes": ["The gradients are for atoms at rest. Vzz is the tensor's principal value of largest size. A coupling is the size of eQVzz/h, for the isotope's tabulated quadrupole moment Q (Stone, IAEA, INDC(NDS)-0833, 2021). A site's number counts its element's sites in the structure's order.", "The remaining notes are on the crystal's structure and ground state.", "The gap of a halide in r²SCAN+rVV10 is typically 25 to 35% too narrow, by our tests."], "structure": {"cell": {"a": 13.141}, "sites": [["Rb", "24d", 0, 0.25, 0.25], ["Ba", "4a", 0, 0, 0], ["Cl", "8c", 0.25, 0.25, 0.25], ["Cl", "24e", 0.231, 0, 0]], "relaxed_in": "r²SCAN+rVV10", "starting_structure": "a calculated one from the Alexandria database"}, "values": {"sites": {"Rb": {"Vzz_1e21_V_per_m2": 0.89, "asymmetry": 0.69, "isotope": "87Rb", "quadrupole_coupling_size_MHz": 2.87, "highest_NQR_line_MHz": 1.54}, "Ba": {"Vzz_1e21_V_per_m2": 0.0}, "Cl1": {"Vzz_1e21_V_per_m2": 0.0}, "Cl2": {"Vzz_1e21_V_per_m2": -0.44, "asymmetry": 0.0, "Vzz_axis": "along ⟨100⟩ (towards a neighbouring Ba)", "isotope": "35Cl", "quadrupole_coupling_size_MHz": 0.871, "highest_NQR_line_MHz": 0.435}}}, "ground_state": {"method": "r²SCAN+rVV10", "program": "dft", "energy_above_hull_meV_per_atom": 43, "magnetic_order": "none"}, "notes_on_the_results": {"notes": ["By Löwdin's projections, Cl2's p orbital along the axis of Vzz holds 1.89 electrons, and the two across it 1.91 each on average. These counts move charge from anions to cations, so they compare only between sites with like neighbours, and to about 0.03 electron. In our tests an imbalance of under 0.2 electron followed the gradient poorly."]}, "run_times": {"this_property": ["r²SCAN+rVV10 single point with electric field gradients (15 atoms, 4×4×4 k-mesh): 14 s on 4 vCPUs (Intel Xeon).", "r²SCAN+rVV10 single point (15 atoms, 4×4×4 k-mesh): 21 s on 4 vCPUs (Intel Xeon).", "Together these used 2.3 vCPU-minutes."]}}